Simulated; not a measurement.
{"subject": "AlN with O on 2.78% of the N sites (1.3×10²¹ cm⁻³)", "series": ["Dopants on 2.78% of the N sites of AlN (1.3×10²¹ cm⁻³)", "O on N in AlN"], "host": {"name": "AlN", "space_group": "P6_3mc", "conventional_vectors_ang": {"a": [3.107, 0.0, 0.0], "b": [-1.554, 2.691, 0.0], "c": [0.0, 0.0, 4.979]}, "about": "Its lattice was relaxed beforehand in our DFT code, with r²SCAN.", "conduction_edge_at": "Γ", "valence_edge_at": "Γ"}, "cell": {"about": "One neutral dopant in a periodic cell with the undoped lattice, so the dopants form an ordered array, all of them substitutional, with no pairs, clusters or compensating defects. It doesn't show whether so much can be dissolved, or how much of it would be active in a real sample. In particular, one neutral dopant can't form a negative DX centre by taking another's electron.", "formula": "Al36N35O", "nearest_dopants_apart_ang": 9.3, "vectors_ang": [[4.661, -8.072, 0.0], [-9.321, 0.0, 0.0], [0.0, 0.0, -9.958]]}, "structure": {"method": "r²SCAN in VASP 6.6.1 (our patched build), on a k-mesh of 3×3×3, through Γ, with our own optimiser. PBEsol first relaxed 6 starts with no symmetry in a cell of 72 atoms: the dopant on its site, with its neighbours moved out or in, with a bond broken in either of two ways, and shaken. r²SCAN then relaxed the lowest few there, each with the symmetry that it nearly had, and the best once more with no symmetry and a bond stretched. A form with less symmetry is taken only if it's lower by about 0.03 eV. In r²SCAN, a dopant whose valence differs from the replaced atom's began with a moment, and unless one is given lost it, or was lower without it. A hybrid's own relaxation, which wasn't run, might trap a carrier that this leaves free.", "site": "N site, beside 4 Al", "point_group": "3m", "keeps_the_site's_symmetry": true, "dopant's_move_ang": 0.04, "bonds_ang": ["Al 1.942", "Al 1.945", "Al 1.945", "Al 1.945"], "the_replaced_atom's_bonds_ang": ["Al 1.888", "Al 1.888", "Al 1.888", "Al 1.900"], "atoms_near_the_dopant_ang": ["O 0.000 0.000 0.000", "Al 0.000 0.000 -1.942", "Al 1.587 -0.917 0.651", "Al -1.587 -0.917 0.651", "Al 0.000 1.833 0.651", "N 1.555 -0.898 -2.450", "N -1.555 -0.898 -2.450", "N 0.000 1.796 -2.450", "N -3.101 0.000 0.039", "N 3.101 0.000 0.039", "N 1.550 -2.686 0.039", "N -1.550 -2.686 0.039", "N -1.551 2.685 0.039", "N 1.551 2.685 0.039", "N 1.553 -0.896 2.535", "N -1.553 -0.896 2.535", "N 0.000 1.793 2.535", "Al 0.000 0.000 3.126", "Al -3.109 0.003 -1.862", "Al 3.109 0.003 -1.862", "Al 1.552 -2.694 -1.862", "Al -1.552 -2.694 -1.862", "Al -1.557 2.691 -1.862", "Al 1.557 2.691 -1.862", "Al 0.000 -3.587 0.638", "Al -3.106 1.793 0.638", "Al 3.106 1.793 0.638"]}, "lattice_strain": {"method": "r²SCAN in VASP 6.6.1 (our patched build): the doped cell's stress, less the undoped cell's and corrected for the plane waves' cutoff and the forces left on its atoms, over the host's stiffness. This is the strain that would free the cell, to first order, averaged over the dopant's orientations. It includes the free carriers' own effect. The bands below are at the undoped lattice, and the gap's further change is the undoped host's under this strain, in r²SCAN.", "known_error": "Against measured lattices, for 17 dopants in Si, Ge, diamond, GaAs, GaSb and two oxides, the median error in the strain over the dopants' density was 0.25 Å³, or 9%, with every sign right, which passed our check. In those oxides, Nb's in SrTiO₃ was 1% too large, and Sn's in In₂O₃ 37% too small. It has no layered host. ", "mean_linear_strain_percent": 0.184, "by_axis_percent": {"across c": 0.133, "along c": 0.285}, "linear_strain_over_the_dopants'_density_ang3": 1.37, "gap's_further_change_eV": -0.042}, "bands": {"method": "Each method is a self-consistent run in VASP 6.6.1 (our patched build) on the structure above, with a Gaussian smearing of 0.08 eV and no spin–orbit coupling. Our own script unfolds its orbitals by projecting them on the host's Bloch states. A doped cell's band edge is where most of the weight of the host's edge state has gone, so the dopant's own states may lie in the gap beyond it. Where the dopant splits degenerate states, an edge or valley is the mean of those that fold onto one k-point of the cell. Changes are from the same cell with no dopant, and an edge's own shift is against the mean potential at the cores of the host's atoms beyond the dopant's neighbours. A share on an atom is that of the weight within all the atoms' spheres. Carriers count as free where over half of their orbital (or 35%, if that gives a whole number of them) lies on the host's few states nearest the edge, or nearly all on its nearest dozen, and the edge itself holds some. Two filled orbitals that share one such state evenly count as one. The plane waves reach 430 eV, with the PAW files Al_GW, N_GW and O_GW. The undoped host's Fermi surface for that many carriers comes from fine k-meshes of its primitive cell, in the same method, at 0 K, and gives the rigid bands' values. The unfolded band's shift and slope at 4 pairs of k-points then give the values with the dopant, and those with the same carriers in a uniform background in its place. Those points lie away from the array's Bragg planes, on HSE06's surface for the nearest of 0.5, 1, 2 or 3 carriers in the cell. An ordered array also slows an orbital just by mixing in the host's states that it folds nearby, as a random alloy wouldn't. So the slope is divided by that which the same mixture of up to 14 of the nearest would have in the rigid bands. The Fermi level and the edges keep the array's repulsion between those states, except among nearly level ones, whose mean is taken. The optical mass is ne²/ε₀ωp², with ωp unscreened, so a measured plasma edge lies lower by about √ε∞. It has no enhancement by phonons. None of these functionals has the carriers' dynamical screening, which narrows a real doped crystal's gap, and only the hybrid has part of their exchange. The absorption edge is the lowest vertical transition that the carriers don't block, whether or not it's allowed, with no excitons or band tails. The band that holds no carriers is taken to shift as its edge does.", "known_error": "The masses missed our check against measured plasma energies: for 10 pairs of host and dopant, HSE06's median error was 32%, and the meta-GGAs' 19 to 34%. In HSE06, Mo in In₂O₃ got no mass, and counts as a miss. P in Ge was within 1%, Sn in In₂O₃ about 10% too light, C in GaAs 45% too heavy, and Nb in SrTiO₃ 65% too light. Two labs' masses for Al in ZnO themselves differ by a factor of 1.8. The rise of the absorption edge, or of the Fermi level over the valence edge, missed our check: for 10 donors in oxides and GaN, HSE06's was always above the measured one, by a median of 0.24 eV, or 82%, and the meta-GGAs' by 0.23 to 0.29 eV. It had the right order in 39 of the 41 pairs of one lab's samples that differ by over 0.05 eV. The gap's narrowing by carriers missed our check: for Si in β-Ga₂O₃ and Zn in GaAs, HSE06 gave only about 12% of that inferred from measurements, and the meta-GGAs about 5%. In our tests on F in ZnO and Al in Si, a cutoff of 620 eV with finer grids moved the meta-GGAs' change of gap, Fermi level and mass by at most 1%. For Al in 54 atoms of Si, a finer k-mesh moved HSE06's by 3%, 1% and under 1%. The array's shape matters. For 147 dopants in two shapes of cell, scaled to one concentration, r²SCAN's change of gap differed by a median of 0.012 eV (28% of it), and for one in ten by over 0.04 eV, or more than its own size. Between two shapes of cell, for 120 donors and acceptors in r²SCAN, the dopant's effect on the Fermi level differed by a median of 0.006 eV (2% of its depth), and for one in ten by over 0.04 eV (9%). Its effect on the mass differed by under 4% of the mass for nine in ten.", "HSE06, a screened hybrid": {"k_mesh": "2×2×2, shifted off Γ", "spin": "It was run without spin.", "outcome": "Each dopant gives 1 free electron to the host's conduction band, or 1.3×10²¹ cm⁻³.", "undoped_gap_eV": 5.582, "gap_change_eV": -0.341, "conduction_edge": {"shift_eV": -0.402, "weight_kept_percent": 87, "on_the_dopant_percent": 5.9, "split_between": [{"shift_eV": -0.402, "weight_percent": 87}, {"shift_eV": 0.95, "weight_percent": 12}]}, "valence_edge": {"shift_eV": -0.061, "weight_kept_percent": 97, "on_the_dopant_percent": 0.4}, "free_electrons": {"undoped_in_a_uniform_background": {"gap_change_eV": -0.101, "fermi_level_above_the_conduction_edge_eV": 0.881, "absorption_edge's_rise_eV": 0.874, "optical_mass_in_electron_masses": 0.472, "unscreened_plasma_energy_eV": 1.98}, "undoped_with_rigid_bands": {"fermi_level_above_the_conduction_edge_eV": 0.826, "absorption_edge's_rise_eV": 0.92, "optical_mass_in_electron_masses": 0.478, "optical_mass_by_axis": {"across c": 0.507, "along c": 0.428}, "unscreened_plasma_energy_eV": 1.96, "states_at_the_fermi_level_per_eV_cm3": 8.9e+21}}, "notes": ["We couldn't follow the unfolded band at the sampled k-points, where the dopant mixes strongly with it or another band crosses it, so it's given no Fermi level or mass."]}, "r²SCAN, a meta-GGA": {"k_mesh": "6×6×6, shifted off Γ", "spin": "It was run without spin.", "outcome": "Each dopant gives 1 free electron to the host's conduction band, or 1.3×10²¹ cm⁻³.", "undoped_gap_eV": 4.882, "gap_change_eV": -0.218, "conduction_edge": {"shift_eV": -0.278, "weight_kept_percent": 90, "on_the_dopant_percent": 5.2, "split_between": [{"shift_eV": -0.278, "weight_percent": 90}, {"shift_eV": 1.021, "weight_percent": 9}]}, "valence_edge": {"shift_eV": -0.059, "weight_kept_percent": 97, "on_the_dopant_percent": 0.4}, "free_electrons": {"undoped_in_a_uniform_background": {"gap_change_eV": -0.02, "fermi_level_above_the_conduction_edge_eV": 0.856, "absorption_edge's_rise_eV": 0.932, "optical_mass_in_electron_masses": 0.496, "unscreened_plasma_energy_eV": 1.93}, "undoped_with_rigid_bands": {"fermi_level_above_the_conduction_edge_eV": 0.86, "absorption_edge's_rise_eV": 0.956, "optical_mass_in_electron_masses": 0.497, "optical_mass_by_axis": {"across c": 0.523, "along c": 0.452}, "unscreened_plasma_energy_eV": 1.92, "states_at_the_fermi_level_per_eV_cm3": 8.8e+21}, "rigid_bands'_change_with_spin_orbit_coupling": {"fermi_level's_depth_eV": 0.0, "optical_mass_percent": 0}}, "notes": ["We couldn't follow the unfolded band at the sampled k-points, where the dopant mixes strongly with it or another band crosses it, so it's given no Fermi level or mass."]}, "TASK, a meta-GGA made for band gaps": {"k_mesh": "6×6×6, shifted off Γ", "spin": "It was run without spin.", "outcome": "Each dopant gives 1 free electron to the host's conduction band, or 1.3×10²¹ cm⁻³.", "undoped_gap_eV": 5.876, "gap_change_eV": -0.263, "conduction_edge": {"shift_eV": -0.324, "weight_kept_percent": 89, "on_the_dopant_percent": 5.8, "split_between": [{"shift_eV": -0.324, "weight_percent": 89}, {"shift_eV": 0.998, "weight_percent": 10}]}, "valence_edge": {"shift_eV": -0.062, "weight_kept_percent": 97, "on_the_dopant_percent": 0.4}, "free_electrons": {"undoped_in_a_uniform_background": {"gap_change_eV": -0.057, "fermi_level_above_the_conduction_edge_eV": 0.826, "absorption_edge's_rise_eV": 0.865, "optical_mass_in_electron_masses": 0.492, "unscreened_plasma_energy_eV": 1.93}, "undoped_with_rigid_bands": {"fermi_level_above_the_conduction_edge_eV": 0.83, "absorption_edge's_rise_eV": 0.927, "optical_mass_in_electron_masses": 0.495, "optical_mass_by_axis": {"across c": 0.523, "along c": 0.447}, "unscreened_plasma_energy_eV": 1.93, "states_at_the_fermi_level_per_eV_cm3": 8.9e+21}}, "notes": ["We couldn't follow the unfolded band at the sampled k-points, where the dopant mixes strongly with it or another band crosses it, so it's given no Fermi level or mass."]}, "LAK, a meta-GGA made for gaps and bonding": {"k_mesh": "6×6×6, shifted off Γ", "spin": "It was run without spin.", "outcome": "Each dopant gives 1 free electron to the host's conduction band, or 1.3×10²¹ cm⁻³.", "undoped_gap_eV": 5.365, "gap_change_eV": -0.263, "conduction_edge": {"shift_eV": -0.32, "weight_kept_percent": 88, "on_the_dopant_percent": 5.6, "split_between": [{"shift_eV": -0.32, "weight_percent": 88}, {"shift_eV": 0.956, "weight_percent": 11}]}, "valence_edge": {"shift_eV": -0.056, "weight_kept_percent": 97, "on_the_dopant_percent": 0.4}, "free_electrons": {"undoped_in_a_uniform_background": {"gap_change_eV": -0.042, "fermi_level_above_the_conduction_edge_eV": 0.851, "absorption_edge's_rise_eV": 0.905, "optical_mass_in_electron_masses": 0.499, "unscreened_plasma_energy_eV": 1.92}, "undoped_with_rigid_bands": {"fermi_level_above_the_conduction_edge_eV": 0.853, "absorption_edge's_rise_eV": 0.949, "optical_mass_in_electron_masses": 0.5, "optical_mass_by_axis": {"across c": 0.524, "along c": 0.459}, "unscreened_plasma_energy_eV": 1.92, "states_at_the_fermi_level_per_eV_cm3": 8.4e+21}}, "notes": ["We couldn't follow the unfolded band at the sampled k-points, where the dopant mixes strongly with it or another band crosses it, so it's given no Fermi level or mass."]}, "agreement": "The methods agree on the number of free carriers. At the undoped lattice the gap narrows in HSE06, r²SCAN, TASK and LAK."}, "run_times": ["PBEsol relaxation of a doped cell in VASP, 6 runs (72 atoms): 221 to 486 s each on 8 vCPUs (AMD EPYC).", "r²SCAN relaxation of a doped cell in VASP, 2 runs (72 atoms): 625 to 1,022 s each on 32 vCPUs (AMD EPYC).", "r²SCAN bands of the doped cell in VASP (72 atoms): 643 s on 32 vCPUs (AMD EPYC).", "r²SCAN stress of the doped cell in VASP (72 atoms): 566 s on 32 vCPUs (AMD EPYC).", "r²SCAN stress of the undoped cell in VASP (72 atoms): 501 s on 32 vCPUs (AMD EPYC).", "r²SCAN bands of the undoped cell in VASP (72 atoms): 429 s on 32 vCPUs (AMD EPYC).", "r²SCAN bands of the undoped cell with carriers in a uniform background in VASP (72 atoms): 543 s on 32 vCPUs (AMD EPYC).", "TASK bands of the doped cell in VASP (72 atoms): 629 s on 32 vCPUs (Intel Xeon).", "TASK bands of the undoped cell in VASP (72 atoms): 455 s on 32 vCPUs (Intel Xeon).", "TASK bands of the undoped cell with carriers in a uniform background in VASP (72 atoms): 840 s on 32 vCPUs (AMD EPYC).", "LAK bands of the doped cell in VASP (72 atoms): 427 s on 32 vCPUs (AMD EPYC).", "LAK bands of the undoped cell in VASP (72 atoms): 453 s on 32 vCPUs (Intel Xeon).", "LAK bands of the undoped cell with carriers in a uniform background in VASP (72 atoms): 323 s on 32 vCPUs (AMD EPYC).", "HSE06 bands of the doped cell in VASP (72 atoms): 1,595 s on 32 vCPUs (AMD EPYC).", "HSE06 bands of the undoped cell in VASP (72 atoms): 1,860 s on 32 vCPUs (AMD EPYC).", "HSE06 bands of the undoped cell with carriers in a uniform background in VASP (72 atoms): 1,226 s on 32 vCPUs (AMD EPYC)."]}